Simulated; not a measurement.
{"formula": "TaWNi14", "space_group": "P4/mmm", "property": "magnetocrystalline anisotropy and orbital moments", "method": {"name": "r²SCAN with spin–orbit coupling, in the projected form, by second variation, summed by tetrahedra", "program": "dft", "known_error": "On 20 ferromagnetic metals in our tests, given their measured structures and orders, it had the measured easy direction for 16 and the anisotropy constant within a factor of two for 10, but another order can reverse its sign. r²SCAN has no unique form for spins that can tilt. On 60 random magnets with small cells, in the DFT code but with smearing, older PAW data and coarser k-meshes, the spin–orbit part in its multicollinear form, which we trust less, differed from the projected form's by a median of 21%, and had the other sign for 6. In the projected form, second variation came within 10% of self-consistent runs for 56 of the 58 of those that had both."}, "notes": ["The anisotropy field is 2K/M, the magnetic hardness is √(K/μ₀M²), and the bound on the energy product is for a coercivity as large as that field.", "With so heavy an element, second variation can be a third off a self-consistent result.", "The anisotropy is for 0 K, and includes the dipolar energy. We haven't tested the orbital moments against measurements.", "An element's sites are numbered as they come in the structure.", "The remaining notes are on the crystal's structure and ground state.", "r²SCAN can give a metal moments that are too large, or that the real one lacks, and can choose the wrong order."], "structure": {"cell": {"a": 5.058, "c": 6.982}, "sites": [["Ta", "1a", 0, 0, 0], ["W", "1c", 0.5, 0.5, 0], ["Ni", "1b", 0, 0, 0.5], ["Ni", "1d", 0.5, 0.5, 0.5], ["Ni", "2e", 0, 0.5, 0.5], ["Ni", "2f", 0, 0.5, 0], ["Ni", "8r", 0.252, 0.252, 0.2555]], "relaxed_in": "r²SCAN", "starting_structure": "a calculated one from the Alexandria database"}, "values": {"anisotropy_constant_MJ_per_m3": 0.22, "anisotropy_energy_meV_per_magnetic_atom": 0.062, "easy_axis": "b", "hard_axis": "c", "direction_is_clear_of_the_k_point_error": true, "anisotropy_field_T": 2.2, "magnetic_hardness_parameter": 2.05, "bound_on_the_energy_product_kJ_per_m3": 13, "spin_magnetisation_T": 0.26, "orbital_moments_μB": {"spins along b": {"W": 0.002, "Ni1": 0.075, "Ni2": 0.083, "Ni3": 0.04, "Ni4": 0.003, "Ni5": 0.01}, "spins along a": {"W": 0.001, "Ni1": 0.072, "Ni2": 0.07, "Ni3": 0.04, "Ni4": -0.004, "Ni5": 0.012}}}, "ground_state": {"method": "r²SCAN", "program": "dft", "energy_above_hull_meV_per_atom": 35, "magnetic_order": "ferromagnetic"}, "notes_on_the_results": {"notes": ["Spin–orbit coupling is added to the collinear state by second variation. In r²SCAN the spin moments within atomic spheres are Ta −0.05; W −0.06; Ni1 0.82; Ni2 0.97; Ni3 0.64 and 0.58; Ni5 0.18 μB.", "The easiest direction is b. Spins along a cost 0.062 meV per magnetic atom more, and along c, the hardest, 0.172. The barrier between the first two is K = 0.221 MJ/m³, to within about 0.073 from the k-points and how they are summed. The order has less symmetry than the crystal, and these directions are for one of its domains.", "In meV per magnetic atom, the energy along a less that along b is made of +0.047 from spin–orbit coupling in second variation with smearing, +0.015 from removing the smearing and +0.000 from the dipolar fields between the atoms (without a sample's shape). Half the change in each element's spin–orbit energy is Ta −0.017, W +0.000, Ni +0.058. That splits what two elements cause together equally between them, and would add up to the first part if second order were exact.", "Orbital moments are means over a site's atoms, projected on orthogonalised (Löwdin) atomic orbitals, in second variation, and positive where parallel to the atom's spin.", "The dipolar part is summed over the spin density of the run without spin–orbit coupling. It leaves out each atom's field on itself, taking an atom to be all the points that lie nearest to it.", "In its projected form, r²SCAN sees the spin density only along the direction that is being tested, so a tilt of the spins away from that direction has no exchange field.", "The finest k-mesh has 1,728 points. The directions' energies are summed on it by tetrahedra, which have no smearing but converge more slowly with the k-mesh. The density, the spin and orbital moments and the elements' shares have a Gaussian smearing of 0.1 eV. The PAW data and the cutoff, of 528 eV, are the defaults of the DFT code."]}, "run_times": {"this_property": ["r²SCAN single point (16 atoms, 216 k-points, spin-polarised): 61 s on 8 vCPUs (Intel Xeon).", "NumPy and SciPy, dipolar sum over the spin density: 6 s on 8 vCPUs (Intel Xeon).", "r²SCAN single point with force-theorem magnetic anisotropy, continued from the converged state (16 atoms, 216 k-points, 1,728-point k-mesh for the non-self-consistent bands, spin-polarised): 7.8 min on 8 vCPUs (Intel Xeon).", "Together these used 71 vCPU-minutes."]}}